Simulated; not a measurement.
{"formula": "LaAlGe", "space_group": "I4_1md", "property": "plasma frequency and Fermi velocity", "method": {"name": "r²SCAN", "program": "The DFT code and BoltzTraP2 26.3.1", "known_error": "In our tests on 28 metals, its plasma frequencies missed the measured ones by 13% in the median and were mostly too high, most of all in the magnets Fe and FeSn, at 1.7 and 2.6 times the measured."}, "notes": ["BoltzTraP2 interpolated the bands from 2360 irreducible k-points. The sums over the Fermi surface are at 300 K, without spin–orbit coupling. The plasma frequency is Drude's, unscreened. All electrons are taken to have one mean free path λ, which isn't calculated. Correlations that make electrons heavier are left out."], "caution": "Some of these results are doubtful; see the notes after them.", "structure": {"cell": {"a": 4.377, "c": 14.759}, "sites": [["La", "4a", 0, 0, 0], ["Al", "4a", 0, 0, 0.4167], ["Ge", "4a", 0, 0, 0.5837]], "relaxed_in": "r²SCAN", "starting_structure": "a measured one from the Crystallography Open Database"}, "values": {"plasma_frequency_eV": 1.34, "rms_fermi_velocity_1e5_m_per_s": 4.02, "resistivity_times_mean_free_path_1e-16_ohm_m2": 120, "lowest_plasma_frequency_eV": 1.15, "highest_plasma_frequency_eV": 1.43, "resistivity_times_mean_free_path_along_best_axis_1e-16_ohm_m2": 108, "resistivity_times_mean_free_path_along_worst_axis_1e-16_ohm_m2": 153}, "ground_state": {"method": "r²SCAN", "program": "dft", "energy_above_hull_meV_per_atom": 0, "magnetic_order": "none"}, "notes_on_the_results": {"notes": ["The plasma frequency is 1.43 eV in the ab plane and 1.15 along c, with a root mean square of 1.34.", "The resistivity times λ is 108 × 10⁻¹⁶ Ω m² in the ab plane and 153 along c, with a harmonic mean of 120.", "In this method it has few carriers, whose number rests on a slight overlap of the bands, so these figures are only rough."]}, "run_times": {"this_property": ["r²SCAN single point with band energies, 2 runs (6 atoms, 400 k-points): 11 s (bands at 60 k-points) and 17 s (bands at 161 k-points) on 4 vCPUs (AMD EPYC).", "r²SCAN single point with band energies, 7 runs (6 atoms, 400 k-points): from 6 s (bands at 320 k-points) to 73 s (bands at 2,360 k-points) on 16 vCPUs, summing to 3.1 min.", "BoltzTraP2, band interpolation and Boltzmann transport, 5 runs (6 atoms): from 2 s (3 bands, 60 irreducible k-points) to 26 s (4 bands, 2,360 irreducible k-points) on 4 vCPUs (AMD EPYC), summing to 36 s.", "Together these used 54 vCPU-minutes."]}}